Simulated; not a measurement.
{"film": "amorphous ZnSnO₃", "guest": "Au", "charge": "+1", "method": "Plane-wave PAW DFT in our DFT code, at Γ, in fixed periodic cells with one added atom of the guest. Many starts were proposed by a learned potential, and r²SCAN found every structure here, with a cutoff of 330 eV, coarse grids and a held total spin. Energies are single points at those structures, with a free spin and the program's search for lower electronic states, in r²SCAN, r²SCAN+rVV10 and PBEsol at 570 eV, and in HSE06 and DD-PBE0 at 510 eV. (The cutoffs are smooth, and the program's warnings quote their upper ends, 10% higher.) Another method may prefer another site, spin or path than r²SCAN's. DD-PBE0 is PBE0 with 1/ε∞ of exact exchange, here 0.24. A full shell with a wide gap was tested for a magnetic state only in r²SCAN. There is no spin–orbit coupling, and no thermal or zero-point term. A cell's highest filled and lowest empty Kohn–Sham levels are given where they lie at the guest, shifted for its images, which can put them outside the gap.", "cells": "The film is modelled by 6 periodic cells, with no surface, which were chosen from 8 for a low energy and a wide gap. First the learned potential PET-MAD-S 1.6 quenched them from the melt at a median rate of about 60 K/ps, with springs to keep hot anions from pairing. r²SCAN, in an earlier build of our DFT code, then aged each by keeping whichever of over 100 local disturbances lowered it, and r²SCAN+rVV10 relaxed it to zero stress. This record uses 2 of them.", "check_against_measurements": "This film and charge haven't been checked. In the method's main check, which it missed, singly charged ions' barriers in SiO₂ and As₂Se₃ were about a quarter too low. Six looser comparisons were from 56% too low to 31% too high, and four disputed or doubtful measurements were missed by factors of 2 to 9.", "known_errors": "Cells' barriers scatter by a median 21% of their mean. A missed chain leaves a barrier too high, and a missed site too low. Searched twice as hard from another seed, 11 barriers under 2.8 eV moved by a mean of 7% (37% at worst). Higher ones are usually too high: 11 moved by a mean of 12% (39% at worst), mostly downwards. The RPA, at r²SCAN's structures, differed from 113 full shells' barriers by a mean of 4%, and VASP's r²SCAN from 14 barriers by 1%. In cells four times as large, 9 barriers at charge +1 moved by a mean of 1.4%, and 3 other saddles weren't found again. Real films have rarer and deeper traps, and other defects, than a few small cells do.", "film_alone": {"atoms_in_a_cell": {"O": 63, "Sn": 21, "Zn": 21}, "density_g_per_cm3": 6.42, "r²SCAN_permittivity_at_Γ_as_a_median_of_three_cells": {"static": 15.03, "optical": 4.12}, "gap_at_Γ_eV": {"r²SCAN": 1.27, "r²SCAN+rVV10": 1.23, "PBEsol": 0.72, "HSE06": 2.41, "DD-PBE0": 3.04}}, "definitions": "A cell's barrier is the highest top on the lowest chain of hops found that takes the guest from its lowest site to a site at least 10 Å away, and counts from the lowest site. The search, in r²SCAN, pulled the guest from the low sites in many directions, ran elastic bands between some of them, converged the saddles that mattered, and relaxed to both sides of each. The other methods were run only at the first site and r²SCAN's one or two highest tops, so they can miss their own highest. It's that atom's own barrier, with no field and no other defect. The charge is the whole cell's, and the barrier has no correction for its images. The film's strain energy is that of its atoms as they stand, with the guest taken away, over the untouched film. Its lasting change compares the last site with the first, each emptied and relaxed. Two of the film's atoms count as bonded up to 0.33 Å over their covalent radii's sum, unless both are Si, Ge, B or P and they share two or more N, O or C neighbours. A bond is listed as broken or made only if their distance also changes by over 0.5 Å, and a metal's contacts with metals, Si or Ge aren't listed.", "this_charge's_mean_energy_over_the_stablest_at_mid-gap_eV": {"r²SCAN": 0.0, "HSE06": 0.16}, "mean_barrier_eV": {"r²SCAN": 2.54, "r²SCAN+rVV10": 2.55, "PBEsol": 2.38, "HSE06": 2.62, "DD-PBE0": 2.62}, "methods_spread_percent_of_r²SCAN's": 9, "methods_agree_on_the_cells'_order": true, "rates": {"about": "log₁₀ of the rate a second of such a move, from each method's mean barrier, with an assumed prefactor of 10¹³ a second, no field, and the film and the charge unchanged. An error of 0.2 eV is 1.5 powers of ten at 400 °C.", "100 °C": {"r²SCAN": -21.3, "r²SCAN+rVV10": -21.4, "PBEsol": -19.1, "HSE06": -22.4, "DD-PBE0": -22.4, "r²SCAN's_slowest_and_fastest_cells": [-22.6, -20.0]}, "400 °C": {"r²SCAN": -6.0, "r²SCAN+rVV10": -6.1, "PBEsol": -4.8, "HSE06": -6.6, "DD-PBE0": -6.6, "r²SCAN's_slowest_and_fastest_cells": [-6.7, -5.3]}}, "by_cell": {"cell 1": {"search": "181 pulls and 13 bands met 123 sites and 23 converged saddles, in 6,634 force calls, of which the last 3,945 gained little or nothing.", "barrier_eV": {"r²SCAN": 2.64, "r²SCAN+rVV10": 2.64, "PBEsol": 2.58, "HSE06": 2.73, "DD-PBE0": 2.72}, "r²SCAN": {"lowest_site": {"film's_bonds_changed": {"broken": {"Zn–O": 1, "Sn–O": 2}, "made": {"Sn–O": 2, "Zn–O": 1}}, "neighbours_Å": "O 1.97, O 1.98, O 2.40, Sn 2.64", "guest's_Bader_charge_e": 0.43, "cell's_moment_μB": 0, "film's_strain_energy_eV": 2.75, "atoms_within_3.6_Å_of_the_guest_xyz": "O 1.84 -0.23 0.67; O -1.87 -0.04 -0.66; O 0.13 -1.80 -1.57; Sn -0.47 1.96 1.71; Zn 2.45 -0.78 -1.15; Zn -1.87 -1.97 -1.34; O 0.07 1.86 -2.39; Zn -1.76 1.02 -2.28; Sn 1.73 -2.07 1.60; O -1.67 0.63 2.61; Sn -3.07 0.32 1.02; O 0.25 -3.24 0.86; O 0.29 3.35 0.57; O -2.62 -1.56 1.63; O 0.72 -1.23 3.15; O 1.28 1.89 2.62; O -2.48 2.37 0.78"}, "highest_top": {"distance_from_the_lowest_site_Å": 5.5, "film's_bonds_changed_since_then": {"broken": {"Sn–O": 2, "Zn–O": 7}, "made": {"Zn–O": 8, "Sn–O": 2}}, "neighbours_Å": "O 2.06, O 2.27, O 2.36, Zn 2.48, Zn 2.64", "guest's_Bader_charge_e": 0.39, "cell's_moment_μB": 0, "highest_filled_level": {"over_the_film's_valence_edge_eV": -0.19, "share_on_the_guest": 0.33}, "film's_strain_energy_eV": 2.82, "atoms_within_3.6_Å_of_the_guest_xyz": "O 1.18 -1.66 -0.33; O 0.27 1.70 1.47; O -1.64 1.48 -0.83; Zn -0.14 -0.21 2.47; Zn -0.35 0.63 -2.54; Zn 2.47 -0.32 -1.05; O -0.51 -1.33 -2.40; Zn -1.65 2.19 1.08; Sn -0.86 -2.70 -1.06; O -2.02 0.43 2.26; O -2.40 -1.93 -0.12; O 1.67 0.68 -2.55; O 2.71 1.82 -0.36; Zn -2.80 -1.32 1.60; O 0.47 -2.28 2.66; Sn 1.52 3.12 0.66"}, "hops": [{"top_eV": 1.71, "neighbours_at_the_top_Å": "O 2.01, O 2.30, O 2.37, O 2.44, Zn 2.44, Zn 2.83", "next_site_eV": 1.49, "neighbours_there_Å": "O 2.00, O 2.03, Zn 2.46, O 2.51, O 2.57, Zn 2.70", "guest_moves_Å": 2.1, "film's_largest_move_Å": 1.7, "lesser_sites_passed": 3}, {"top_eV": 2.18, "neighbours_at_the_top_Å": "O 2.13, O 2.15, Zn 2.41, O 2.45, O 2.46, Sn 2.79", "next_site_eV": 1.23, "neighbours_there_Å": "O 1.98, O 2.02, Zn 2.53, Zn 2.71", "guest_moves_Å": 3.0, "film's_largest_move_Å": 1.6, "lesser_sites_passed": 3}, {"top_eV": 2.64, "neighbours_at_the_top_Å": "O 2.06, O 2.27, O 2.36, Zn 2.48, Zn 2.64", "next_site_eV": 1.24, "neighbours_there_Å": "O 1.98, O 2.06, Zn 2.59, Zn 2.70", "guest_moves_Å": 3.0, "film's_largest_move_Å": 2.3, "lesser_sites_passed": 3}, {"top_eV": 1.95, "neighbours_at_the_top_Å": "O 1.99, O 2.34, O 2.41, Zn 2.62, Zn 2.71", "next_site_eV": 0.97, "neighbours_there_Å": "O 2.02, O 2.02, Zn 2.93", "guest_moves_Å": 1.4, "film's_largest_move_Å": 1.3, "lesser_sites_passed": 1}, {"top_eV": 1.49, "neighbours_at_the_top_Å": "O 2.04, O 2.29, O 2.33", "next_site_eV": 0.65, "neighbours_there_Å": "O 2.00, O 2.01, Zn 2.67, Zn 2.91", "guest_moves_Å": 1.5, "film's_largest_move_Å": 0.5}, {"top_eV": 1.14, "neighbours_at_the_top_Å": "O 2.04, O 2.24, O 2.46, Zn 2.55, Zn 2.72", "next_site_eV": 0.62, "neighbours_there_Å": "O 1.99, O 2.10, O 2.58, Zn 2.59, O 2.60, Sn 2.77, Zn 2.83", "guest_moves_Å": 1.2, "film's_largest_move_Å": 0.4}], "film's_bonds_changed_at_the_end": {"broken": {"Sn–O": 3, "Zn–O": 1}, "made": {"Sn–O": 3, "Zn–O": 1}}, "lasting_change_in_the_film_eV": -0.04}}, "cell 2": {"search": "13 paths that a learned potential proposed, 357 pulls and 12 bands met 204 sites and 73 converged saddles, in 14,450 force calls, of which the last 4,039 gained little or nothing.", "barrier_eV": {"r²SCAN": 2.45, "r²SCAN+rVV10": 2.46, "PBEsol": 2.18, "HSE06": 2.51, "DD-PBE0": 2.51}, "r²SCAN": {"lowest_site": {"film's_bonds_changed": {"broken": {"Zn–O": 1}, "made": {"Zn–O": 1}}, "neighbours_Å": "O 2.05, O 2.05, Zn 2.72", "guest's_Bader_charge_e": 0.47, "cell's_moment_μB": 0, "film's_strain_energy_eV": 1.21, "atoms_within_3.6_Å_of_the_guest_xyz": "O -1.75 -0.90 0.57; O 1.68 1.06 -0.51; Zn 0.61 -2.50 -0.86; O 0.23 -2.56 1.13; O 1.74 0.52 2.25; O -1.41 2.42 -0.76; Zn 0.45 2.53 -1.46; O -0.26 1.26 -2.78; O 0.10 2.43 2.04; Zn -3.07 0.53 0.68; Sn -1.27 -1.91 2.30; Zn -2.60 -1.84 -1.01; O 2.07 -1.82 -1.88; Sn 2.10 2.27 1.36; Sn 3.10 -0.10 -1.45; O -1.06 -0.24 3.25; O -1.12 -2.94 -1.60"}, "highest_top": {"distance_from_the_lowest_site_Å": 8.3, "film's_bonds_changed_since_then": {"broken": {"Zn–O": 4}, "made": {"Zn–O": 4}}, "neighbours_Å": "O 1.97, O 2.04, Zn 2.42, Zn 2.65", "guest's_Bader_charge_e": 0.43, "cell's_moment_μB": 0, "film's_strain_energy_eV": 3.33, "atoms_within_3.6_Å_of_the_guest_xyz": "O -1.22 0.18 -1.54; O 0.78 -0.19 1.88; Zn -0.95 -1.42 1.71; Zn 1.11 1.91 -1.48; O 1.90 0.19 -1.93; Zn -2.82 0.55 -0.38; O -2.70 -0.84 1.18; O 1.37 -2.75 -0.19; O -1.49 -2.67 -0.43; Sn 2.00 1.42 1.92; O 1.64 2.65 0.31; O -1.24 2.65 1.13; Zn 1.89 -1.80 -1.79; Sn -1.76 -1.63 -2.29; O 3.34 0.60 0.69; O 0.16 -2.11 -2.86"}, "hops": [{"top_eV": 1.86, "neighbours_at_the_top_Å": "O 2.07, O 2.36, O 2.47, Zn 2.68, Zn 2.68", "next_site_eV": 1.17, "neighbours_there_Å": "O 2.00, O 2.05, Zn 2.48", "guest_moves_Å": 3.3, "film's_largest_move_Å": 2.2, "lesser_sites_passed": 2}, {"top_eV": 2.18, "neighbours_at_the_top_Å": "O 1.97, O 2.27, O 2.47, Zn 2.52, Zn 2.57", "next_site_eV": 0.68, "neighbours_there_Å": "O 1.98, O 1.99, Sn 2.74", "guest_moves_Å": 1.3, "film's_largest_move_Å": 1.2, "lesser_sites_passed": 1}, {"top_eV": 2.26, "neighbours_at_the_top_Å": "O 2.09, O 2.21, O 2.48, Sn 2.64, Zn 2.86", "next_site_eV": 0.88, "neighbours_there_Å": "O 1.99, O 2.00, Zn 2.51, Zn 2.86", "guest_moves_Å": 2.3, "film's_largest_move_Å": 1.7, "lesser_sites_passed": 7}, {"top_eV": 2.19, "neighbours_at_the_top_Å": "O 2.06, O 2.32, O 2.48, O 2.55, Zn 2.67, Zn 2.76", "next_site_eV": 1.36, "neighbours_there_Å": "O 1.94, O 2.04", "guest_moves_Å": 1.7, "film's_largest_move_Å": 1.2}, {"top_eV": 2.41, "neighbours_at_the_top_Å": "O 2.10, O 2.13, O 2.29, O 2.56, Zn 2.60", "next_site_eV": 1.19, "neighbours_there_Å": "O 1.99, O 2.02", "guest_moves_Å": 1.3, "film's_largest_move_Å": 1.7, "lesser_sites_passed": 4}, {"top_eV": 2.45, "neighbours_at_the_top_Å": "O 1.97, O 2.04, Zn 2.42, Zn 2.65", "next_site_eV": 0.54, "neighbours_there_Å": "O 1.98, O 2.04, Zn 2.63, Zn 2.71", "guest_moves_Å": 4.3, "film's_largest_move_Å": 2.7, "lesser_sites_passed": 5}], "film's_bonds_changed_at_the_end": {"broken": {"Zn–O": 4}, "made": {"Zn–O": 4}}, "lasting_change_in_the_film_eV": -0.2}}}, "doubts": ["Some of these results are doubtful; see the notes after them."], "notes_on_the_results": {"doubts": ["In cell 1 the guest leaves the film damaged, so a lower way probably exists, which may be a collective one."]}, "run_times": ["further relaxations at one charge, in r²SCAN at the searches' cutoff, in our DFT code, 2 runs (106 atoms): 70 to 81 s each on one H100.", "a stretch of the search for hops, in r²SCAN at the searches' cutoff, in our DFT code, 4 runs (106 atoms): 389 to 746 s each on one H100.", "bands that could complete a lower chain, in r²SCAN at the searches' cutoff, in our DFT code, 2 runs (106 atoms): 26 to 45 s each on one H100.", "single points in r²SCAN, with the search for lower states, in our DFT code, 8 runs (105 to 106 atoms): 102 to 581 s each on 8 vCPUs (AMD EPYC 9755).", "single points in r²SCAN, then r²SCAN+rVV10, then PBEsol, with the search for lower states, in our DFT code, 5 runs (106 atoms): 175 to 354 s each on 8 vCPUs (AMD EPYC 9755).", "single points in HSE06, then DD-PBE0, with the search for lower states, in our DFT code, 5 runs (106 atoms): 29 to 44 s each on one H100.", "relaxations of the film with the guest taken out, in r²SCAN at the searches' cutoff, in our DFT code, 2 runs (105 atoms): 388 to 845 s each on 4 vCPUs (AMD EPYC 9755).", "searches for saddles and their ends with a learned potential, and not DFT, 2 runs (106 atoms): 446 to 528 s each on one shared H100.", "saddles from proposed paths, in r²SCAN at the searches' cutoff, in our DFT code (106 atoms): 267 s on one H100."]}